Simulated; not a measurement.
{"material": "amorphous SiO₂/largely crystalline HfO₂ with an oxide layer of Ta", "family": "dipole layers between amorphous silica and largely crystalline hafnia", "design": {"dopant": "Ta", "codopant": null, "share": 50}, "added_cations_1e14_per_cm2": {"Ta": 7.26}, "method": "Learned potentials made this structure. NEP89 quenched the two films, and PET-MAD relaxed them, and then, with every mass set to 25 u, melted the middle of the stack at 5000 K, held it at 3200 K for 4.5 ps, cooled it to 1400 K in 9 ps and then to 100 K, and relaxed it. r²SCAN at 500 eV (PAW, Γ point, dipole correction) then relaxed it for up to 12 steps, towards 0.12 eV/Å. Atoms tagged 0 stayed where the potentials put them, and those tagged 2 moved as one body. The undoped stacks' and crystalline oxides' values were calculated beforehand in the DFT code, with the same PAW files. A threshold shift is the vacuum step of a blank, which is the same stack with a layer of HfO₂, less this stack's.", "check_against_measurements": "This method missed its check: for six elements, differences between mean shifts were 0.32 V off, where 0.25 was allowed and predicting no change gives 0.44. That supports a large change's direction, and not its size. The other quantities are unchecked.", "limits": "There is no silicon channel, gate metal or fixed charge, and the layer was put at the interface by hand. The potentials have no explicit long-range electrostatics. PET-MAD's energies favour large dipoles more than r²SCAN's do, so it probably exaggerates differences between layers. The slab's free faces can set its gap. The melt's height is fixed by an assumed volume for each oxide, which the added thickness mostly repeats.", "note": "This is one small glass. Its step scatters from glass to glass by 0.6 to 1.2 V, depending on the layer, so only the mean of many is a prediction. A state's shares are as the DFT code divides it among the atoms, and another division would give other shares.", "zero_of_the_shifts": "The blank only adds HfO₂ to HfO₂, which should shift nothing, yet its vacuum step lies 0.26 ± 0.05 V from that of the stack with no layer, for an unknown cause. So the zero of these shifts is unsure by about that much, and those from the blank were mostly more negative than the measured ones. This layer's mean shift is negative from the blank and positive from the stack with no layer, so the calculation doesn't show which way it moves a threshold.", "threshold_shift_of_all_cells_V": {"mean": -0.119, "standard_error": 0.067, "cells": 127, "mean_from_the_stack_with_no_layer": 0.142}, "r2SCAN": {"vacuum_step_hafnia_less_silica_eV": -1.577, "slab_gap_eV": 3.679, "highest_filled_state_shares": {"O": 0.92, "Si": 0.0, "Hf": 0.07, "Ta": 0.01}, "lowest_empty_state_shares": {"O": 0.34, "Si": 0.0, "Hf": 0.08, "Ta": 0.58}, "threshold_shift_V": -0.046, "largest_force_left_eV_per_angstrom": 0.114, "dopants": {"Ta": {"effective_coordination_number": 4.89, "oxygen_bond_angstrom": 1.929, "share_of_its_oxygens_on_Si": 0.21, "share_of_its_oxygens_on_Hf": 0.7}}, "Si_O_Si_bridges": 43, "oxygens_on_one_Si": 10, "O_O_bonds": 0}, "structure_from_the_learned_potentials": {"cell_angstrom": [10.5, 10.5, 30.0], "elements": "O Si O Si O O O Si Si Si Si O O O O O O O Si O O O O O O O O Si Si O O O Si Si Si Si O O O O O Si O Si Si O O Si O O O Si Si Si O O Si O O O O O O O O O O Si Si O O Si O O O O Hf O Hf O Hf O O O O O O O Hf O O O O Hf O Hf Hf Hf Hf Hf O O O O O O O O Hf Hf O O O O O O O O Hf Hf O O Hf O Hf O O Hf O Hf O Hf O O Hf O Hf O Hf Hf O Hf O O O Ta O Ta O Ta O O O O O O O O O O O O O O Ta Ta O Ta Ta O O Ta", "tags": "1110001101110111100011001101110100101100111100011110000000010000010000011221121111111212211212212211222212111121112221121222222221121121221211221111111111111111111111111111", "positions_angstrom": [[8.106, 5.952, 12.523], [0.24, 2.522, 13.47], [6.224, 2.851, 9.633], [8.991, 2.382, 6.54], [5.299, 9.043, 7.439], [9.316, 6.219, 5.454], [3.835, 4.513, 15.446], [8.327, 1.168, 11.901], [4.609, 7.704, 8.022], [1.72, 4.359, 11.715], [5.862, 4.353, 10.224], [0.926, 9.44, 12.515], [9.418, 9.768, 7.801], [9.282, 2.14, 12.833], [7.029, 5.371, 9.808], [3.229, 8.347, 11.698], [4.47, 5.016, 9.666], [3.86, 3.095, 8.327], [1.38, 1.75, 6.899], [6.755, 5.609, 5.446], [1.237, 2.872, 12.24], [4.632, 7.821, 9.602], [10.026, 8.776, 5.453], [5.055, 3.831, 6.187], [5.754, 4.234, 11.816], [8.412, 1.534, 10.316], [8.08, 2.36, 7.894], [4.76, 8.359, 11.109], [9.576, 6.106, 11.752], [9.748, 7.642, 12.159], [10.437, 7.407, 7.651], [6.764, 1.291, 12.285], [5.292, 5.45, 6.12], [2.692, 6.386, 6.471], [2.783, 1.036, 9.612], [8.342, 5.941, 9.079], [5.785, 7.302, 11.798], [9.522, 5.734, 10.159], [0.071, 2.704, 6.812], [8.96, 0.892, 5.835], [2.018, 4.316, 10.078], [2.396, 9.729, 11.942], [0.426, 5.298, 12.137], [10.108, 9.1, 11.634], [9.948, 10.167, 6.303], [8.339, 5.241, 7.639], [8.464, 3.611, 5.621], [7.311, 1.734, 9.147], [8.96, 10.168, 12.013], [9.368, 9.933, 15.755], [0.894, 2.512, 17.016], [4.161, 2.634, 6.805], [5.199, 0.071, 7.954], [8.218, 5.172, 6.02], [0.951, 0.298, 6.3], [2.693, 2.35, 6.133], [10.4, 7.28, 6.021], [2.547, 5.174, 7.564], [3.906, 0.121, 8.932], [10.296, 8.875, 10.027], [8.208, 7.57, 8.92], [5.4, 6.366, 7.487], [3.919, 6.022, 5.436], [6.625, 0.3, 8.661], [1.715, 1.569, 8.462], [1.981, 0.035, 10.58], [4.995, 1.237, 6.828], [9.597, 8.398, 8.651], [3.162, 4.442, 8.892], [3.12, 7.67, 7.365], [1.366, 6.71, 5.619], [6.856, 6.976, 12.954], [10.372, 7.938, 18.865], [1.71, 9.613, 24.559], [1.711, 6.116, 24.564], [7.924, 6.128, 20.857], [1.073, 6.288, 18.937], [1.709, 2.613, 24.56], [6.171, 9.307, 18.853], [2.599, 9.577, 20.817], [6.458, 2.694, 19.181], [10.48, 2.647, 20.864], [2.471, 1.009, 19.132], [5.256, 6.045, 20.985], [0.985, 5.675, 16.91], [4.115, 4.366, 22.55], [2.531, 3.029, 20.721], [9.365, 4.371, 22.549], [2.861, 7.864, 24.135], [5.314, 9.422, 20.982], [7.956, 9.757, 20.081], [9.369, 7.863, 22.55], [5.198, 7.412, 18.955], [2.858, 0.864, 24.132], [6.636, 0.866, 22.746], [9.061, 7.952, 20.377], [0.275, 9.614, 23.03], [5.526, 6.115, 23.034], [1.375, 9.672, 19.111], [4.058, 0.583, 20.362], [9.362, 0.87, 22.547], [1.39, 4.366, 22.745], [9.402, 9.618, 24.498], [9.4, 2.618, 24.5], [4.153, 9.578, 18.886], [9.403, 6.115, 24.506], [2.714, 5.937, 20.378], [8.795, 4.694, 16.497], [1.228, 2.572, 19.175], [3.789, 7.961, 20.348], [6.64, 4.367, 22.744], [2.848, 4.08, 18.39], [10.444, 9.625, 20.853], [8.103, 7.326, 15.813], [4.112, 0.865, 22.55], [6.962, 6.115, 24.563], [4.152, 9.616, 24.508], [1.305, 10.156, 17.036], [4.706, 4.33, 13.492], [8.107, 0.866, 24.132], [7.611, 7.585, 18.903], [4.152, 6.113, 24.503], [8.111, 7.864, 24.134], [1.395, 7.865, 22.744], [2.858, 4.363, 24.134], [6.959, 2.617, 24.561], [6.642, 7.864, 22.746], [5.522, 2.616, 23.034], [6.961, 9.614, 24.56], [9.144, 4.366, 20.42], [5.174, 4.459, 19.157], [5.523, 9.614, 23.035], [6.057, 6.044, 14.064], [5.11, 2.669, 20.875], [0.272, 2.616, 23.031], [2.327, 7.839, 18.837], [8.11, 4.366, 24.133], [1.386, 0.865, 22.743], [9.146, 0.83, 20.453], [0.274, 6.116, 23.034], [10.465, 6.106, 20.746], [7.174, 5.586, 15.76], [4.117, 7.871, 22.553], [4.149, 2.615, 24.502], [6.963, 0.545, 15.077], [4.351, 4.282, 17.176], [7.196, 8.415, 13.669], [3.78, 4.359, 20.549], [0.814, 1.253, 14.392], [7.682, 9.132, 15.416], [10.393, 0.902, 18.891], [10.484, 4.302, 18.819], [5.801, 0.826, 19.27], [0.273, 3.81, 14.528], [6.713, 3.679, 15.036], [7.644, 4.523, 18.97], [9.175, 2.124, 15.765], [4.593, 2.374, 13.504], [3.345, 0.153, 12.88], [5.786, 5.644, 17.146], [3.03, 4.788, 12.553], [7.985, 2.532, 20.52], [3.726, 1.891, 10.714], [7.663, 1.835, 17.793], [0.198, 0.784, 16.107], [4.806, 1.135, 12.106], [5.273, 9.882, 11.286], [0.05, 4.175, 16.385], [6.549, 6.083, 19.47], [5.371, 2.743, 17.174], [6.576, 9.263, 16.897], [7.308, 2.113, 15.971]]}, "structure_after_r2SCAN": {"cell_angstrom": [10.5, 10.5, 30.0], "elements": "O Si O Si O O O Si Si Si Si O O O O O O O Si O O O O O O O O Si Si O O O Si Si Si Si O O O O O Si O Si Si O O Si O O O Si Si Si O O Si O O O O O O O O O O Si Si O O Si O O O O Hf O Hf O Hf O O O O O O O Hf O O O O Hf O Hf Hf Hf Hf Hf O O O O O O O O Hf Hf O O O O O O O O Hf Hf O O Hf O Hf O O Hf O Hf O Hf O O Hf O Hf O Hf Hf O Hf O O O Ta O Ta O Ta O O O O O O O O O O O O O O Ta Ta O Ta Ta O O Ta", "tags": "1110001101110111100011001101110100101100111100011110000000010000010000011221121111111212211212212211222212111121112221121222222221121121221211221111111111111111111111111111", "positions_angstrom": [[8.034, 5.734, 12.446], [0.189, 2.224, 13.379], [6.222, 2.833, 9.595], [8.991, 2.382, 6.54], [5.299, 9.043, 7.439], [9.316, 6.219, 5.454], [3.67, 4.2, 15.349], [8.255, 0.994, 11.835], [4.609, 7.704, 8.022], [1.641, 4.165, 11.674], [5.854, 4.319, 10.205], [0.84, 9.32, 12.476], [9.418, 9.768, 7.801], [9.208, 1.924, 12.784], [7.026, 5.352, 9.814], [3.112, 8.181, 11.653], [4.461, 5.008, 9.674], [3.86, 3.095, 8.327], [1.38, 1.75, 6.899], [6.755, 5.609, 5.446], [1.168, 2.65, 12.153], [4.606, 7.774, 9.592], [10.026, 8.776, 5.453], [5.055, 3.831, 6.187], [5.7, 4.107, 11.788], [8.413, 1.447, 10.286], [8.08, 2.36, 7.894], [4.666, 8.173, 11.134], [9.528, 5.937, 11.739], [9.701, 7.466, 12.175], [10.437, 7.407, 7.651], [6.696, 1.163, 12.189], [5.292, 5.45, 6.12], [2.692, 6.386, 6.471], [2.739, 0.97, 9.609], [8.342, 5.941, 9.079], [5.6, 7.016, 11.788], [9.533, 5.679, 10.126], [0.071, 2.704, 6.812], [8.96, 0.892, 5.835], [1.993, 4.233, 10.052], [2.304, 9.582, 11.881], [0.337, 5.072, 12.134], [10.016, 8.934, 11.638], [9.948, 10.167, 6.303], [8.339, 5.241, 7.639], [8.464, 3.611, 5.621], [7.313, 1.721, 9.133], [8.824, 9.97, 11.961], [9.173, 9.532, 15.576], [0.755, 1.959, 16.895], [4.161, 2.634, 6.805], [5.199, 0.071, 7.954], [8.218, 5.172, 6.02], [0.951, 0.298, 6.3], [2.693, 2.35, 6.133], [10.4, 7.28, 6.021], [2.547, 5.174, 7.564], [3.906, 0.121, 8.932], [10.289, 8.775, 10.045], [8.208, 7.57, 8.92], [5.4, 6.366, 7.487], [3.919, 6.022, 5.436], [6.625, 0.3, 8.661], [1.715, 1.569, 8.462], [1.943, -0.1, 10.511], [4.995, 1.237, 6.828], [9.597, 8.398, 8.651], [3.162, 4.442, 8.892], [3.12, 7.67, 7.365], [1.366, 6.71, 5.619], [6.726, 6.656, 12.88], [10.038, 7.298, 18.708], [1.306, 8.939, 24.385], [1.307, 5.441, 24.389], [7.577, 5.483, 20.689], [0.756, 5.679, 18.828], [1.304, 1.939, 24.385], [5.829, 8.674, 18.666], [2.244, 8.935, 20.635], [6.14, 2.035, 19.012], [10.107, 1.98, 20.684], [2.162, 0.383, 18.985], [4.894, 5.369, 20.808], [0.837, 5.121, 16.834], [3.711, 3.692, 22.375], [2.143, 2.416, 20.586], [8.96, 3.697, 22.374], [2.457, 7.19, 23.96], [4.953, 8.772, 20.807], [7.606, 9.114, 19.892], [8.964, 7.189, 22.376], [4.862, 6.788, 18.813], [2.453, 0.19, 23.958], [6.232, 0.192, 22.572], [8.708, 7.314, 20.195], [-0.129, 8.939, 22.856], [5.122, 5.441, 22.86], [1.08, 9.05, 18.914], [3.732, -0.062, 20.193], [8.957, 0.196, 22.373], [0.986, 3.692, 22.571], [8.997, 8.943, 24.324], [8.995, 1.944, 24.325], [3.801, 8.946, 18.707], [8.999, 5.441, 24.331], [2.371, 5.303, 20.222], [8.634, 4.305, 16.418], [0.916, 1.926, 19.032], [3.44, 7.321, 20.182], [6.236, 3.693, 22.569], [2.63, 3.421, 18.272], [10.079, 8.98, 20.682], [7.955, 6.938, 15.713], [3.707, 0.191, 22.375], [6.558, 5.441, 24.388], [3.748, 8.942, 24.333], [1.095, 9.61, 16.841], [4.612, 4.083, 13.44], [7.702, 0.192, 23.957], [7.28, 6.941, 18.711], [3.748, 5.439, 24.328], [7.707, 7.19, 23.959], [0.991, 7.191, 22.569], [2.453, 3.689, 23.959], [6.555, 1.943, 24.386], [6.238, 7.19, 22.571], [5.118, 1.942, 22.859], [6.557, 8.94, 24.386], [8.805, 3.706, 20.248], [4.896, 3.805, 19.011], [5.119, 8.94, 22.86], [5.961, 5.736, 14.023], [4.717, 2.0, 20.685], [-0.132, 1.942, 22.856], [1.998, 7.218, 18.672], [7.705, 3.692, 23.959], [0.982, 0.19, 22.568], [8.816, 0.171, 20.262], [-0.13, 5.442, 22.859], [10.099, 5.443, 20.59], [7.018, 5.198, 15.729], [3.713, 7.197, 22.378], [3.745, 1.941, 24.328], [6.789, 0.155, 14.915], [4.132, 3.742, 17.046], [7.066, 8.103, 13.558], [3.431, 3.703, 20.353], [0.699, 0.907, 14.257], [7.49, 8.726, 15.316], [10.09, 0.264, 18.695], [10.198, 3.665, 18.645], [5.467, 0.185, 19.08], [0.193, 3.444, 14.489], [6.591, 3.329, 14.956], [7.347, 3.868, 18.819], [9.037, 1.728, 15.73], [4.528, 2.134, 13.512], [3.238, -0.004, 12.832], [5.617, 5.083, 17.111], [2.944, 4.569, 12.528], [7.623, 1.858, 20.364], [3.666, 1.793, 10.742], [7.39, 1.252, 17.634], [0.058, 0.313, 15.936], [4.738, 0.947, 12.084], [5.227, 9.668, 11.368], [-0.149, 3.651, 16.34], [6.215, 5.439, 19.305], [5.141, 2.207, 16.934], [6.294, 8.799, 16.738], [7.139, 1.694, 15.83]]}, "run_times": ["melt and quench of 2 cells with the learned potential PET-MAD, 64 runs (172 atoms): 2,169 to 5,211 s each on 4 vCPUs (AMD EPYC, Intel Xeon).", "r²SCAN relaxation, 128 runs (172 atoms): 123 to 933 s each on 16 vCPUs (AMD EPYC, Intel Xeon).", "HSE06 single point, 4 runs (172 atoms): 501 to 856 s each on 16 vCPUs (AMD EPYC, Intel Xeon)."]}